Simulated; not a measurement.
{"formula": "CuAlGeSe4", "space_group": "I-4", "property": "electric field gradients and quadrupole couplings", "method": {"name": "r²SCAN", "program": "dft", "known_error": "In our tests on 74 crystals, 83 quadrupole couplings of various elements lay typically 10% from the measured ones, and within 25% four times in five, though small ones can be far off."}, "notes": ["The gradients are for atoms at rest. Vzz is the tensor's principal value of largest size. A coupling is the size of eQVzz/h, for the isotope's tabulated quadrupole moment Q (Stone, IAEA, INDC(NDS)-0833, 2021).", "The remaining notes are on the crystal's structure and ground state.", "r²SCAN puts Cu's and Ag's filled d levels too high, so such a compound's gap is typically 0.6 to 1.1 eV too narrow, and can close."], "values": {"sites": {"Cu": {"Vzz_1e21_V_per_m2": 1.59, "asymmetry": 0.0, "Vzz_axis": "along c", "isotope": "63Cu", "quadrupole_coupling_size_MHz": 8.45, "highest_NQR_line_MHz": 4.23}, "Al": {"Vzz_1e21_V_per_m2": 0.125, "asymmetry": 0.0, "isotope": "27Al", "quadrupole_coupling_size_MHz": 0.442, "highest_NQR_line_MHz": 0.132}, "Ge": {"Vzz_1e21_V_per_m2": -0.31, "asymmetry": 0.0, "isotope": "73Ge", "quadrupole_coupling_size_MHz": 1.47, "highest_NQR_line_MHz": 0.244}, "Se": {"Vzz_1e21_V_per_m2": 29.3, "asymmetry": 0.71}}}, "structure": {"cell": {"a": 5.526, "c": 10.735}, "sites": [["Cu", "2a", 0, 0, 0], ["Al", "2c", 0, 0.5, 0.25], ["Ge", "2b", 0, 0, 0.5], ["Se", "8g", 0.2359, 0.2582, 0.6312]], "relaxed_in": "r²SCAN", "starting_structure": "a calculated one from the Materials Project"}, "ground_state": {"method": "r²SCAN", "program": "dft", "energy_above_hull_meV_per_atom": 0, "magnetic_order": "none"}, "notes_on_the_results": {"notes": ["By Löwdin's projections, Cu's d orbitals hold 9.81 electrons, and dxy + dx²−y² − (dxz + dyz)/2 − dz² is +0.02, with z along the axis of Vzz. These counts move charge from anions to cations, so they compare only between sites with like neighbours, and to about 0.03 electron. A positive imbalance makes Vzz more positive, but uneven p orbitals, which aren't counted, often outweigh it."]}, "run_times": {"this_property": ["r²SCAN single point with electric field gradients (7 atoms, 245 k-points): 14 s on 4 vCPUs (AMD EPYC).", "r²SCAN single point (7 atoms, 245 k-points): 20 s on 4 vCPUs (AMD EPYC).", "Together these used 2.3 vCPU-minutes."]}}